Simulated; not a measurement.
{"formula": "TiCrGe", "space_group": "P-62m", "property": "orbital make-up of the electronic states", "method": {"name": "r²SCAN, with Löwdin's projections of the states", "program": "our DFT code", "known_error": "In our tests on 61 crystals, our DFT code and VASP agreed within 0.05 eV on a centre and 1 point on a share nine times in ten, but another choice of orbitals often changes a share by 10 to 60% of itself, and typically moves a centre by 0.1 eV, or by 0.3 for an early metal's d and 0.7 for a metal's p."}, "notes": ["Our DFT code projects the states on free atoms' orbitals, made orthogonal by Löwdin's method, and our own script averages over energy, so counts and shares are approximate.", "A shell's centre is the mean energy of the middle 80% of its filled states, over all its element's atoms, and its marks are the means around their 10% and 90% points. Its count includes its share of the bonds, so a formally empty shell has one too.", "Energies are from the Fermi level, and states are counted down to −17 eV. A shell may have gaps between its marks, so its centre is a mean and needn't be a level. Weight in a distant band can pull a mark far out, and the centre too.", "Densities of states are of both spins, and are converged to about 5%, except beside narrow peaks and in dips. Those at the Fermi level are averaged over about 0.1 eV, so beside a steep edge they take in its tail.", "The rest of the states lies in shells that aren't named, such as most elements' outer s, or in no orbital, as between the atoms. Most metals' empty p shells aren't projected on, so their neighbours' counts and shares take in part of that weight.", "The remaining notes are on the crystal's structure and ground state.", "r²SCAN puts the magnetic metals Cr, Fe and Co too low in energy beside many of their compounds, so one that has been made can seem unstable, most of all where that element is among its competing phases.", "r²SCAN can give a metal moments that are too large, or that the real one lacks, and can choose the wrong order."], "values": {"filled_shells": {"Ti 3d": {"electrons_per_atom": 2.9, "centre_eV": -1.65, "lower_mark_eV": -4.7, "upper_mark_eV": -0.4}, "Cr 3d": {"electrons_per_atom": 5.1, "centre_eV": -1.93, "lower_mark_eV": -4.1, "upper_mark_eV": -0.6}, "Ge 4s": {"electrons_per_atom": 1.3, "centre_eV": -9.42, "lower_mark_eV": -10.4, "upper_mark_eV": -6.5}, "Ge 4p": {"electrons_per_atom": 3.2, "centre_eV": -3.33, "lower_mark_eV": -5.2, "upper_mark_eV": -1.5}}, "states_at_the_fermi_level_per_eV_per_atom": 0.42, "mean_states_per_eV_per_atom_in_ranges_from_the_fermi_level": {"−1.5 to 0 eV": 0.91, "−0.3 to 0 eV": 0.5, "0 to 0.3 eV": 0.32, "0 to 1.5 eV": 0.71}, "shares_at_the_fermi_level_percent": {"Ti 3d": 43, "Cr 3d": 42, "Ge 4p": 9, "Ge 4s": 1, "the rest": 5}, "states_at_the_fermi_level_per_eV_per_atom_of_its_element": {"Ti 3d": 0.54, "Cr 3d": 0.53, "Ge 4s": 0.014, "Ge 4p": 0.12}}, "structure": {"cell": {"a": 6.636, "c": 3.554}, "sites": [["Ti", "3f", 0.4109, 0, 0], ["Cr", "3g", 0.749, 0, 0.5], ["Ge", "1a", 0, 0, 0], ["Ge", "2d", "1/3", "2/3", 0.5]], "relaxed_in": "r²SCAN", "starting_structure": "a calculated one from the Open Quantum Materials Database"}, "ground_state": {"method": "r²SCAN", "program": "our DFT code", "energy_above_hull_meV_per_atom": 8, "magnetic_order": "ferrimagnetic"}, "notes_on_the_results": {"notes": ["Within 1.5 eV of the Fermi level the density of states, per eV and atom and averaged over about 0.1 eV, is highest (1.51) at −1.15 eV. It stays above half of that from −2.23 to −0.58 eV, which reaches beyond those 1.5 eV. Within 1.5 eV of the Fermi level it is lowest (0.27) at +0.25 eV."]}, "run_times": {"this_property": ["Our DFT code, r²SCAN single point with density of states (9 atoms, 360 k-points, 2,736-point k-mesh for the density of states, spin-polarised): 67 s on 16 vCPUs (AMD EPYC)."]}}